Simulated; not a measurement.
{"formula": "BiSe2", "space_group": "C2/m", "property": "electric field gradients and quadrupole couplings", "method": {"name": "r²SCAN+rVV10", "program": "dft", "known_error": "In our tests on 74 crystals, 83 quadrupole couplings of various elements lay typically 10% from the measured ones, and within 25% four times in five, though small ones can be far off."}, "notes": ["The gradients are for atoms at rest. Vzz is the tensor's principal value of largest size. A coupling is the size of eQVzz/h, for the isotope's tabulated quadrupole moment Q (Stone, IAEA, INDC(NDS)-0833, 2021, and for Bi arXiv:2503.19488). A site's number counts its element's sites in the structure's order. The gradients are calculated with harder PAW data than usual, which can change the gradients at elements other than Bi by about a tenth.", "Spin–orbit coupling is left out, which can move the gradients at and beside Bi. In our tests it moved some heavy elements' by next to nothing, and Bi's in Bi₂Se₃ by over half.", "The remaining notes are on the crystal's structure and ground state.", "The ground state's two gaps alone don't show whether spin–orbit coupling has inverted the bands.", "Without spin–orbit coupling, the gap in r²SCAN+rVV10 of a compound of Pb, Bi or Po can be far wider than the real one, as it is in PbTe and Bi₂Te₃."], "caution": "The crystal's structure or ground state is in some doubt; see the notes after the results.", "structure": {"cell": {"a": 14.733, "b": 4.197, "c": 5.698, "beta": 108.32}, "sites": [["Bi", "4i", 0.1441, 0, 0.2386], ["Se", "4i", 0.2165, 0, 0.7373], ["Se", "4i", 0.4946, 0, 0.7031]], "relaxed_in": "r²SCAN+rVV10", "starting_structure": "a calculated one from the Alexandria database"}, "values": {"sites": {"Bi": {"Vzz_1e21_V_per_m2": -26.4, "asymmetry": 0.27, "Vzz_axis": "at 12° to its shortest bond (to Se)", "isotope": "209Bi", "quadrupole_coupling_size_MHz": 270, "highest_NQR_line_MHz": 44.7}, "Se1": {"Vzz_1e21_V_per_m2": 13.9, "asymmetry": 0.06}, "Se2": {"Vzz_1e21_V_per_m2": 50.1, "asymmetry": 0.08}}}, "ground_state": {"method": "r²SCAN+rVV10", "program": "dft", "energy_above_hull_meV_per_atom": 40, "magnetic_order": "none"}, "notes_on_the_results": {"notes": ["By Löwdin's projections, Bi's p orbital along the axis of Vzz holds 0.82 electrons, and the two across it 0.76 each on average. These counts move charge from anions to cations, so they compare only between sites with like neighbours, and to about 0.03 electron. In our tests an imbalance of under 0.2 electron followed the gradient poorly.", "The remaining notes are on the crystal's structure and ground state.", "The crystal's relaxation began in space group P-1 with 6 atoms in the primitive cell, and ended within 0.03 Å of the higher symmetry of space group C2/m.", "Another structure of this formula, one from the Materials Project in space group C2/m too but with its atoms arranged differently, lies 25 meV per atom below the crystal."]}, "run_times": {"this_property": ["r²SCAN+rVV10 single point with electric field gradients (6 atoms, 270 k-points, 800 eV cutoff): 26 s on 16 vCPUs (AMD EPYC).", "r²SCAN+rVV10 single point (6 atoms, 270 k-points): 10 s on 16 vCPUs (AMD EPYC).", "Together these used 9.6 vCPU-minutes."]}}